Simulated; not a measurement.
{"compound": "Zr(C8H8F3)2Cl2", "formula": "C16H16Cl2F6Zr", "g_per_mol": 484.4, "ligands_with_charges_guessed_from_their_bond_lengths": {"C8H8F3": "FC(F)(F)CC[c-]1cccc1, bound by 5 C", "Cl": "[Cl-], bound by 1 Cl"}, "crystal": "The start is a measured structure (at 173 K, Steffen et al., 2007, doi:10.1021/om700457c; COD 4073557). As it's used here, it's in C2/c and is made of molecules, with 2 C16H16Cl2F6Zr in a primitive cell.", "method": "Plane-wave PAW DFT in VASP 6.6.1, at 520 eV, without spin–orbit coupling. rev-vdW-DF2 relaxed the crystal, with its cell and in its starting symmetry unless a mode at Γ proved clearly unstable, and the free molecule. r²SCAN-D4, r²SCAN+rVV10 and, in all but the dearest crystals, PBE0-D4 are single points on those structures. The compound is taken to stay this crystal and to evaporate whole: melting, other crystal forms, the loss of a ligand and decomposition weren't calculated, so a value doesn't show that it can be sublimed. Each molecule is in a cube that keeps it over 9 Å from its images, with a dipole correction. The crystal's k-mesh is 3×2×1 for its energies, in a primitive cell of 6.6×10.5×14.3 Å. PBE0's exact exchange is cut off at 7 Å in both phases. No larger or smaller molecule was tried in the vapour. Its vibrations weren't calculated, so it has no vapour pressure, and the crystal's stability is untested.", "known_errors": ["In a check against measurements, rev-vdW-DF2 met our marks for enthalpies and temperatures, but missed our mark for changes between like compounds. They're mostly halides, carbonyls, cyclopentadienyls and β-diketonates, with no amide or alkoxide. Some vibrations, single points and gases' shapes were redone after its first scores.", "On 69 measured crystals the enthalpy's mean error was 13% in rev-vdW-DF2, 13% in r²SCAN-D4, 19% in r²SCAN+rVV10 and 11% in PBE0-D4, with biases of +8%, +3%, +17% and +3%. Part of that is the measurements', as two of one compound differ by 13% on average, in the 39 that have several. In rev-vdW-DF2 the change between 92 like pairs was off by 14 kJ/mol (81% of its mean size), with the right sign in 40 of the 53 changes of 10 kJ/mol or more.", "On 29, the kelvins at which a measured pressure is reached were off by 8%, 12%, 8% and 12%, in that order of methods, and the pressures by a mean 1.0, 1.6, 1.0 and 1.7 powers of ten. For the 16 metal-organics, hypothetical packings included, log10 of the calculated pressure over the measured one averaged +1.2, +1.9, +0.1 and +2.4, and 9 M(acac)3's entropies of sublimation were 12 to 20% too high, which r²SCAN+rVV10's high enthalpies offset.", "Hypothetical packings were off by 24% in 25 enthalpies and 15% in 6 temperatures, in rev-vdW-DF2. The worst temperature, ZrBr4's, was off by -44%.", "A second DFT program, our DFT code, repeated 44 early crystals' static energies on the same structures. It differed by a mean 1.5% in r²SCAN+rVV10, but was always lower in rev-vdW-DF2: by 4 to 7% for compounds with carbon, and by up to 18% for halides.", "In small crystals, 680 eV (six tested) or finer grids (five) moved the static energies by 0.6% at most. Another 3 Å on the least vacuum and the mesh's least repeat (eleven) moved them by up to 0.3%, or 2% in SbI3. A larger cell for the vibrations moved six crystals' entropies by up to 1.6%, and their lowest optical modes by up to 7%, but in 39 whose first cell had forces of over 0.04 eV/Å it moved the entropy by up to 6%, and in 17 of those a low mode by 10 to 58%. ", "For a random 30 early molecules of over 35 atoms, a longer search of the gas's shapes, from another seed, gained at most 0.6 kJ/mol (0.3% of the static energy). "], "spin": {"net_unpaired_electrons": "0", "about": "No other spin of the crystal's own molecule was calculated."}, "sublimation": [{"change": "Zr(C8H8F3)2Cl2, crystal → Zr(C8H8F3)2Cl2, gas", "static_energy_kJ_per_mol": {"rev-vdW-DF2": 158.2, "r²SCAN-D4": 141.3, "r²SCAN+rVV10": 169.1, "PBE0-D4": 135.7, "range": "33.4 kJ/mol, 22% of their mean size"}, "enthalpy_at_298_K_kJ_per_mol_guessed_as_2RT_less": {"rev-vdW-DF2": 153.2, "r²SCAN-D4": 136.4, "r²SCAN+rVV10": 164.1, "PBE0-D4": 130.7, "range": "33.4 kJ/mol, 23% of their mean size"}}], "parts_of_the_first_static_energy_kJ_per_mol": {"parting_the_rigid_molecules_in_rev-vdW-DF2": 168.3, "their_relaxing_in_the_gas_in_rev-vdW-DF2": -10.1, "the_D4_term_of_r²SCAN-D4": 70.5, "the_D4_term_of_PBE0-D4": 114.5}, "in_rev-vdW-DF2": {"mean_bonds_Å": {"measured": {"Zr–Cl": 2.465, "Zr–C": 2.523}, "relaxed_crystal": {"Zr–Cl": 2.456, "Zr–C": 2.52}, "gas": {"Zr–Cl": 2.429, "Zr–C": 2.533}}, "crystal": {"density_g_per_cm3": 1.833, "short_contacts_between_molecules_Å": {"Cl···H": 2.59, "F···H": 2.48, "C···H": 2.92, "Zr···F": 4.03}, "space_group": "C2/c", "hall_symbol": "-C 2yc", "cell_Å_and_degrees": [20.043, 6.586, 14.507, 90.0, 113.527, 90.0], "fractional_sites": "Zr 0.0000 0.6674 0.7500; Cl 0.0600 0.4174 0.6831; F 0.2401 0.7680 0.2762; F 0.3524 0.6634 0.3597; F 0.2700 0.6090 0.4207; C 0.2940 0.7505 0.3710; C 0.3115 0.9519 0.4241; C 0.8754 0.4365 0.5272; C 0.9010 0.9220 0.6745; C 0.9511 0.9515 0.6280; C 0.8665 0.7314 0.6420; C 0.9475 0.7784 0.5683; C 0.8956 0.6398 0.5773; H 0.2617 0.0059 0.4312; H 0.3245 0.0576 0.3749; H 0.8613 0.3312 0.5757; H 0.9228 0.3725 0.5170; H 0.8906 0.0283 0.7247; H 0.9857 0.0840 0.6374; H 0.8263 0.6628 0.6652; H 0.9797 0.7518 0.5242"}, "gas": {"Zr(C8H8F3)2Cl2": {"search": "The learned potential OrbMol-v2 relaxed 72 shaken starts, with any groups turned, and no other isomer tried. DFT relaxed the shape that it has in the crystal's start, and the potential's lowest. The second ended lower, by 5.6 kJ/mol. One ring was then turned halfway to its next atom and it was relaxed again, which gained under 0.3 kJ/mol, if anything.", "ligand_atoms_at_bonding_distance": "Zr has 10 C and 2 Cl", "dipole_D": 8.51, "structure_Å": "Zr 1.348 -0.086 -0.098; Cl -0.193 -1.174 1.433; Cl -0.247 1.202 -1.401; F -3.801 -2.788 -1.946; F -3.087 -1.335 -3.432; F -2.614 -3.468 -3.667; F -3.098 3.229 2.448; F -2.366 1.684 3.828; F -1.598 3.737 3.973; C -2.737 -2.463 -2.740; C -1.980 2.764 3.083; C -1.479 -2.275 -1.932; C -0.885 2.426 2.104; C -0.283 -1.885 -2.805; C 0.365 1.879 2.799; C 3.156 -1.083 -1.517; C 2.758 -2.079 -0.580; C 3.053 1.708 0.157; C 3.453 0.661 1.037; C 2.073 -0.868 -2.402; C 1.443 -2.496 -0.923; C 1.865 2.285 0.683; C 2.491 0.576 2.071; C 1.007 -1.749 -2.047; C 1.504 1.589 1.865; H -1.303 -3.221 -1.397; H -1.683 -1.499 -1.178; H -0.669 3.347 1.540; H -1.292 1.689 1.395; H -0.144 -2.645 -3.594; H -0.499 -0.933 -3.314; H 0.711 2.609 3.553; H 0.105 0.958 3.343; H 4.117 -0.576 -1.548; H 3.359 -2.474 0.237; H 3.576 2.031 -0.741; H 4.336 0.035 0.934; H 2.042 -0.145 -3.216; H 0.862 -3.238 -0.382; H 1.311 3.099 0.224; H 2.486 -0.144 2.887"}}}, "run_times": ["r²SCAN single point on a molecule, to choose its spin, in VASP (41 atoms): 79 s on 16 vCPUs (Intel Xeon).", "rev-vdW-DF2 relaxation of a crystal and its cell in VASP (82 atoms): 1,238 s on 16 vCPUs (AMD EPYC).", "single points on a crystal, up to r²SCAN+rVV10, in VASP (82 atoms): 512 s on 16 vCPUs (AMD EPYC).", "single points on a crystal, up to PBE0, in VASP (82 atoms): 3,257 s on 16 vCPUs (AMD EPYC).", "rev-vdW-DF2 single point on a molecule in its crystal's shape, in VASP (41 atoms): 214 s on 16 vCPUs (AMD EPYC).", "a search of a molecule's shapes, with the learned potential OrbMol-v2 (41 atoms): 407 s on 8 vCPUs (Intel Xeon).", "rev-vdW-DF2 relaxation of a molecule in VASP, 3 runs (41 atoms): 1,794 to 3,937 s each on 16 vCPUs (AMD EPYC, Intel Xeon).", "single points on a molecule, up to r²SCAN+rVV10, in VASP (41 atoms): 403 s on 16 vCPUs (Intel Xeon).", "single points on a molecule, up to PBE0, in VASP (41 atoms): 257 s on 16 vCPUs (AMD EPYC)."]}